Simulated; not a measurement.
{"formula": "CsPrHgSe3", "space_group": "Cmcm", "property": "Bader charges", "method": {"name": "r²SCAN+rVV10, with Bader's analysis of the density", "program": "our DFT code", "known_error": "In our tests on ten compounds of lanthanides with 4f in the core, our DFT code's charge on the lanthanide was 0.03 to 0.08 e higher than VASP's, and no other element's differed by more."}, "notes": ["A Bader charge is not an oxidation state: in a salt it's usually smaller, and in an alloy it also counts how the atoms share the space.", "Our own script averages the atoms' charges, and gives any maximum of the density on a bond between two like atoms of a non-metal or metalloid to those atoms.", "The values leave out spin–orbit coupling.", "The remaining notes are on the crystal's structure and ground state.", "Pr is calculated as trivalent, with its 4f electrons held in the core, so their moment and levels are left out. Its PAW file is pslibrary's, regenerated with an added f projector that was set by agreement with VASP.", "The gap in r²SCAN+rVV10 is typically 20 to 30% too narrow, by our tests.", "With spin–orbit coupling a gap in r²SCAN+rVV10 is usually too narrow, so it needn't be nearer the real one than the gap without.", "The ground state's values with spin–orbit coupling are our DFT code's without it, plus the changes that VASP finds in r²SCAN, since our DFT code can't add it with our PAW files that hold 4f electrons in the core."], "caution": "The crystal's structure or ground state is in some doubt; see the notes after the results.", "values": {"mean_charges_e": {"Cs": 0.81, "Pr": 1.9, "Hg": 0.23, "Se": -0.98}, "mean_basin_volumes_Å3": {"Cs": 37.9, "Pr": 20.4, "Hg": 24.8, "Se": 37.3}}, "structure": {"cell": {"a": 4.367, "b": 15.758, "c": 11.336}, "sites": [["Cs", "4c", 0, 0.2569, 0.25], ["Pr", "4a", 0, 0, 0], ["Hg", "4c", 0, 0.5458, 0.25], ["Se", "4c", 0, 0.9376, 0.25], ["Se", "8f", 0, 0.3733, 0.549]], "relaxed_in": "r²SCAN+rVV10", "starting_structure": "a measured one from the Crystallography Open Database"}, "ground_state": {"method": "r²SCAN+rVV10", "program": "our DFT code", "energy_above_hull_meV_per_atom": 0, "magnetic_order_without_4f_moments": "none"}, "notes_on_the_results": {"notes": ["The remaining notes are on the crystal's structure and ground state.", "The ground state's band edges weren't searched for again with spin–orbit coupling, so its gap with that may be too wide."]}, "run_times": {"this_property": ["Our DFT code, r²SCAN+rVV10 single point with Bader charges (12 atoms, 120 k-points): 38 s on 4 vCPUs (AMD EPYC)."]}}